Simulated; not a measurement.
{"formula": "SrPtF6", "space_group": "P-31c", "property": "refractive index and optical absorption", "method": {"name": "r²SCAN by independent particles, moved to HSE06's gap, without excitons, local fields, phonons or spin–orbit coupling", "program": "dft", "known_error": "In our tests on 54 crystals with direct gaps over 1.2 eV, it missed the refractive index measured below the gap by 3% on average, while Abbe numbers were about a quarter too high, and absorption near the edge was often only half the measured."}, "notes": ["If p, d or f levels of Pt form a band edge, spin–orbit coupling mixes them, which can brighten a weak or forbidden transition, though not one that parity forbids.", "If this gap lies between the filled and the empty d levels of Pt, excitations within that shell can absorb light far below it.", "The onsets share the error of HSE06's gap. We have no test on such crystals, and in our tests on nine compounds of Pd, Pt or Ir without moments, none an oxide, fluoride or chloride, HSE06 missed the measured gap by 0.3 eV on average, either way.", "The remaining notes are on the crystal's structure and ground state.", "In our tests on compounds of Rh, Ir, Pd, Pt or Au with oxygen or a halogen, the gap in r²SCAN was typically 30 to 50% narrower than HSE06's, which may itself be too wide.", "With spin–orbit coupling a gap in r²SCAN is usually too narrow, so it needn't be nearer the real one than the gap without."], "caution": "Some of these results are doubtful; see the notes after them.", "structure": {"cell": {"a": 5.304, "c": 10.292}, "sites": [["Sr", "2c", "1/3", "2/3", 0.25], ["Pt", "2b", 0, 0, 0], ["F", "12i", 0.027, 0.3072, 0.6119]], "relaxed_in": "r²SCAN", "starting_structure": "a calculated one from the Alexandria database"}, "values": {"refractive_index_at_long_wavelengths": 1.57, "electronic_permittivity": 2.47, "refractive_index_at_589_nm": 1.59, "refractive_index_at_589_nm_by_polarisation": {"across c": 1.58, "along c": 1.6}, "birefringence_at_long_wavelengths": 0.018, "birefringence_at_589_nm": 0.019, "abbe_number": 52, "onset_of_direct_absorption_at_1_per_μm_eV": 5.13, "onset_above_band_gap_eV": 0.24, "onset_of_direct_absorption_at_10_per_μm_eV": 7.4, "direct_absorption_at_589_nm_per_μm": 0, "efficiency_of_an_ideal_solar_cell_0.5_μm_thick_by_direct_absorption_percent": 0.0}, "ground_state": {"method": "r²SCAN", "program": "dft", "energy_above_hull_meV_per_atom": 36, "magnetic_order": "none"}, "notes_on_the_results": {"notes": ["Every transition is moved up by 1.69 eV, which makes the least direct gap 4.90 eV, as in HSE06. That is also its band gap.", "The transition across r²SCAN's least direct gap, at M, is forbidden or nearly so: its Kane energy 2|p|²/m is under 0.01 eV. No transition at that point up to 3.0 eV higher has a mean Kane energy of 1 eV.", "The polarisations' onsets lie close together: their spread, from where one reaches 1 per μm to where all do, is 0.02 eV.", "Up to 12 eV, the mean ε₂, smoothed, has peaks of 0.26 at 5.3 eV, 3.8 at 8.0 eV, 13 at 9.1 eV and 0.73 at 10.8 eV.", "Spin–orbit coupling, which is left out, narrows the least direct gap by 0.18 eV, and may move the onsets by as much.", "The remaining notes are on the crystal's structure and ground state.", "The crystal lies 36 meV per atom above another structure of this formula, one from our own calculations in space group R-3."]}, "run_times": {"this_property": ["HSE06 single point (16 atoms, 32 k-points): 23 s on 16 vCPUs (Intel Xeon).", "r²SCAN single point with independent-particle optics, 2 runs (16 atoms, 75 k-points): 16 s (1 k-point for the optics, 47 empty bands) and 2.5 min (73 empty bands) on 4 vCPUs.", "Together these used 17 vCPU-minutes."]}}